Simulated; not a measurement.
{"stack_from_the_bottom_up": "Ru(0001) | HfSi(010)", "subject": "The electrical resistance and the adhesion of a clean, sharp join of two conductors, as at the floor of a via in a chip's wiring.", "series": ["Sharp joins with Ru(0001) (what changes is the other conductor, and with it the match of the lattices)", "Sharp joins with HfSi(010) (what changes is the other conductor, and with it the match of the lattices)"], "method": {"structure": "Plane-wave PAW r²SCAN in our DFT code, at 0 K, with a smooth cutoff centred on 450 eV and no spin–orbit coupling. The slab has 102 atoms and 74 Å², with vacuum beyond it and a dipole correction. Its crystals share one plane lattice, at which each bulk was relaxed along the normal. Each lead's outer planes keep that bulk's spacing, and the upper ones move as one block. The rest was relaxed with 12 k-points in the plane and 0.2 eV of Gaussian smearing, without spin.", "search": "The learned potentials PET-MAD-XS and PET-MAD proposed forms, in 360 relaxations and short anneals. Those varied each crystal's translation and twin, and the number of each lead's atoms at its face (by whole formula units), which come from or go to its bulk. 2 of 2 independent searches ended within 0.01 J/m² of PET-MAD's lowest. r²SCAN relaxed 8 forms, and the lowest that kept both leads' crystals whole is given, whose start PET-MAD had put 0.07 J/m² over its own. The faces, their terminations and orientation, and the repeat were chosen, and not searched. The interfaces were kept sharp, so mixing and reaction weren't tried.", "resistance": "Landauer transmission at zero bias between two semi-infinite perfect crystals, from plane-wave PAW DFT in our DFT code, in r²SCAN, PBEsol, LAK (the meta-GGA of Lebeda, Aschebrock and Kümmel) and PBEsol+SOC (with spin–orbit coupling), all on one structure. The junction's potential comes from a slab of 210 atoms, with about 15 Å or more of each crystal, k-points that span 57 Å or more, Fermi–Dirac occupations at 300 K and no search for lower electronic states. Each crystal's potential comes from a bulk run of its own. The plane waves fade out smoothly around 450 eV in r²SCAN, 360 eV in PBEsol, 570 eV in LAK and 360 eV in PBEsol+SOC. The conductance per area, G, is averaged over the electrons' energies at 300 K, with the atoms at rest, and is summed over 1,353 inequivalent k-points in r²SCAN, which the program refined. With G₁ and G₂ the perfect crystals' ballistic conductances, the specific resistance is 1/G − (1/G₁ + 1/G₂)/2, a formula that takes the arriving electrons' directions to be randomised. 1 fΩ m² is 10⁻¹⁵ Ω m².", "adhesion": "The work of adhesion parts two materials. A bare lead is left with a perfect, pure face, for which any atoms come from or go to its bulk. Each half keeps the stack's plane lattice, and was shaken and relaxed by r²SCAN, with no search for reconstructions. The energies are single points with 22 k-points and 0.15 eV of smearing, extrapolated to none, each with a search for lower electronic states, which tries other magnetic orders in r²SCAN only. PBEsol and RPBE use r²SCAN's structures, scaled evenly to their own mean volume of the two leads."}, "checks_and_errors": {"resistance": "This method missed its lab check. On sharp joins of 27 pairs of elemental metals, the main method differed from the resistances measured in cold, mostly sputtered multilayers by a factor of 1.8 on average, with 16 too high, and several off by over threefold. A magnet counted by a quarter of the sum of its two spins' resistances. Without the 4 pairs that mix most in those samples the mean factor was 1.6. Where two pairs' measurements differ by over 75%, it ordered them rightly 83% of the time. Through a layer of h-BN it was many orders of magnitude under the one measurement, whose transferred sheet may not have been in clean contact. We found no usable measurement for a conducting liner, a residue or a compound's join. As a second code, SIESTA with TBtrans repeated 88 of our smaller junctions in PBEsol, on the same structures and by the same formula. Of those, 53 had a liner or residue, and 81 were drawn at random. It gave no result on 2 more. It hadn't finished 2 more. Our DFT code's whole resistance differed from SIESTA's by a median 1.9%, and by at most 17%.", "adhesion": "Works of adhesion missed our lab check, on 12 similar pairs, nearly all with Cu. Clean cells at 0 K differed from the measurements, most of which were made hot, by 99% of their size on average (10 too high).", "our_tests_of_these_stacks": "In 12 stacks, longer leads with refined k-points moved the resistance by under 4%, but by 9% through graphene. In eight, denser k-points moved the work by under 1%. Relaxing 4 Å more of each lead moved the work by up to 3%, and the resistance by up to 4% in six joins and by 5, 9 and 21% through three crystalline films. In 12 joins drawn at random, a search of twice the effort from another seed found a form over 0.01 J/m² lower once, by 0.02 J/m². Another orientation can change both values far more. ", "limits": "A real join is often rough, mixed or contaminated. A small repeat has no widely spaced misfit dislocations, and fixes the crystals' orientation and strain."}, "layers_in_r²SCAN": {"lower Ru": {"crystal": "hcp", "surface_cells": 12, "principal_strains_in_the_plane_percent": [-1.1, -1.7], "strain_along_the_normal_percent": 0.8}, "upper HfSi": {"crystal": "FeB type", "axes_of_its_indices_A": [6.9, 3.8, 5.2], "surface_cells": 2, "principal_strains_in_the_plane_percent": [1.7, 1.2], "strain_along_the_normal_percent": -1.1, "least_angle_between_its_closest_rows_and_those_of_the_crystal_below_deg": 1}, "atoms_added_to_the_lower_and_the_upper_lead's_perfect_face": [0, 2]}, "resistance": {"by_method": {"r²SCAN": {"specific_resistance_fOhm_m2": 5.23, "conductance_per_fOhm_m2": 0.1307, "perfect_crystal's_ballistic_conductance_per_fOhm_m2": {"lower Ru": 1.72, "upper HfSi": 0.235}, "percent_of_channels_reflected": {"lower Ru": 92.4, "upper HfSi": 44.3}, "percent_that_must_reflect_for_want_of_a_channel_at_the_same_wavevector_of_this_cell": {"lower Ru": 86.0, "upper HfSi": 0.0}, "program's_estimate_of_the_k_sum's_error_in_the_conductance_percent": 0.9}, "PBEsol": {"specific_resistance_fOhm_m2": 5.16, "conductance_per_fOhm_m2": 0.133, "perfect_crystal's_ballistic_conductance_per_fOhm_m2": {"lower Ru": 1.71, "upper HfSi": 0.242}, "percent_of_channels_reflected": {"lower Ru": 92.2, "upper HfSi": 45.1}, "percent_that_must_reflect_for_want_of_a_channel_at_the_same_wavevector_of_this_cell": {"lower Ru": 86.0, "upper HfSi": 0.0}, "program's_estimate_of_the_k_sum's_error_in_the_conductance_percent": 0.9}, "LAK": {"specific_resistance_fOhm_m2": 5.27, "conductance_per_fOhm_m2": 0.1294, "perfect_crystal's_ballistic_conductance_per_fOhm_m2": {"lower Ru": 1.72, "upper HfSi": 0.231}, "percent_of_channels_reflected": {"lower Ru": 92.5, "upper HfSi": 44.0}, "percent_that_must_reflect_for_want_of_a_channel_at_the_same_wavevector_of_this_cell": {"lower Ru": 87.0, "upper HfSi": 0.0}, "program's_estimate_of_the_k_sum's_error_in_the_conductance_percent": 0.9}, "PBEsol+SOC": {"specific_resistance_fOhm_m2": 7.72, "conductance_per_fOhm_m2": 0.09263, "perfect_crystal's_ballistic_conductance_per_fOhm_m2": {"lower Ru": 1.68, "upper HfSi": 0.18}, "percent_of_channels_reflected": {"lower Ru": 94.5, "upper HfSi": 48.5}, "percent_that_must_reflect_for_want_of_a_channel_at_the_same_wavevector_of_this_cell": {"lower Ru": 89.0, "upper HfSi": 0.0}, "change_in_the_resistance_on_every_other_k_point_percent": 13.4}}, "range_across_methods_as_percent_of_their_mean": 43.7, "what_it_adds_to_a_via_of_10_by_10_nm_in_r²SCAN_ohm": 52.3, "specific_resistance_if_the_join_scattered_every_electron_at_random_from_r²SCAN's_leads_fOhm_m2": 2.42}, "adhesion": {"lower Ru | upper HfSi": {"work_of_adhesion_J_m2": {"r²SCAN": 3.76, "PBEsol": 4.06, "RPBE": 3.21}, "work_functions_of_the_parted_faces_in_r²SCAN_eV": {"lower half": 5.02, "upper half": 3.58}}}, "other_low_forms": [{"r²SCAN_energy_over_the_given_form_J_m2": 0.03, "atoms_added_to_the_lower_and_the_upper_lead's_perfect_face": [0, 0], "r²SCAN_specific_resistance_fOhm_m2": 5.36}], "with_copper_for_comparison": {"Cu(111) | Ru(0001)": {"specific_resistance_fOhm_m2": {"r²SCAN": 1.05, "PBEsol": 1.06, "LAK": 1.04}, "work_of_adhesion_J_m2": {"r²SCAN": 3.33, "PBEsol": 3.56, "RPBE": 2.57}}, "Cu(111) | HfSi(010)": {"specific_resistance_fOhm_m2": {"r²SCAN": 4.42, "PBEsol": 4.49, "LAK": 4.36, "PBEsol+SOC": 5.4}, "work_of_adhesion_J_m2": {"r²SCAN": 2.63, "PBEsol": 2.86, "RPBE": 2.02}}}, "bonds_and_charges_in_r²SCAN": {"lower Ru | upper HfSi": {"spacing_of_the_two_first_layers_A": 2.19, "their_ranges_of_heights_A": [0.31, 0.76], "pairs_of_the_two_materials": {"Ru-Si": {"shortest_A": 2.4, "within_3.07_A": {"per_nm2": 20.3, "mean_A": 2.49}}, "Ru-Hf": {"shortest_A": 2.53, "within_3.48_A": {"per_nm2": 21.7, "mean_A": 2.93}}}, "atoms_at_the_interface": {"lower Ru": {"Ru": {"atoms": 12, "mean_bader_charge_e": -0.28}}, "upper HfSi": {"Hf": {"atoms": 5, "mean_bader_charge_e": 1.43}, "Si": {"atoms": 5, "mean_bader_charge_e": -0.62}}}}, "the leads' deeper relaxed planes": {"lower Ru": {"Ru": {"atoms": 24, "mean_bader_charge_e": 0.01}}, "upper HfSi": {"Hf": {"atoms": 8, "mean_bader_charge_e": 1.37}, "Si": {"atoms": 8, "mean_bader_charge_e": -1.46}}}, "net_bader_charge_e_per_nm2": {"lower Ru": -4.4, "upper HfSi": 4.4}}, "notes": ["In r²SCAN, PBEsol, LAK and PBEsol+SOC: a crystal's potential in the slab strays from its bulk's by over 0.15 eV somewhere, so the slab may be too short.", "In PBEsol+SOC: the sum over k-points may be over 5% off.", "In PBEsol+SOC: a crystal has few channels. "], "structure": {"about": "The relaxed slab. Its first 24 atoms and its next 16 are perfect crystal, which the lower and the upper lead continue.", "cell_A": [[5.3173, 0.0, 0.0], [0.0, 13.8934, 0.0], [0.0, 0.0, 32.0]], "atoms_A": [["Ru", 0.0, 0.001, 8.647], ["Ru", 3.988, 2.317, 8.647], ["Ru", 2.659, 4.632, 8.647], ["Ru", 1.329, 6.948, 8.647], ["Ru", 0.0, 9.263, 8.647], ["Ru", 3.988, 11.579, 8.647], ["Ru", 2.659, 0.001, 8.647], ["Ru", 1.329, 2.317, 8.647], ["Ru", 0.0, 4.632, 8.647], ["Ru", 3.988, 6.948, 8.647], ["Ru", 2.659, 9.263, 8.647], ["Ru", 1.329, 11.579, 8.647], ["Ru", 1.329, 13.12, 6.5], ["Ru", 0.0, 1.543, 6.5], ["Ru", 3.988, 3.858, 6.5], ["Ru", 2.659, 6.174, 6.5], ["Ru", 1.329, 8.489, 6.5], ["Ru", 0.0, 10.805, 6.5], ["Ru", 3.988, 13.12, 6.5], ["Ru", 2.659, 1.543, 6.5], ["Ru", 1.329, 3.858, 6.5], ["Ru", 0.0, 6.174, 6.5], ["Ru", 3.988, 8.489, 6.5], ["Ru", 2.659, 10.805, 6.5], ["Hf", 1.284, 2.748, 23.33], ["Hf", 1.284, 9.695, 23.33], ["Hf", 5.259, 13.168, 23.33], ["Hf", 5.259, 6.221, 23.33], ["Si", 3.862, 1.841, 23.33], ["Si", 3.862, 8.788, 23.33], ["Si", 2.681, 12.261, 23.33], ["Si", 2.681, 5.315, 23.33], ["Hf", 2.601, 0.326, 25.195], ["Hf", 2.601, 7.273, 25.195], ["Hf", 3.942, 3.799, 25.195], ["Hf", 3.942, 10.746, 25.195], ["Si", 0.022, 1.233, 25.195], ["Si", 0.022, 8.18, 25.195], ["Si", 1.204, 4.706, 25.195], ["Si", 1.204, 11.653, 25.195], ["Ru", 1.352, 13.098, 15.065], ["Ru", 5.296, 1.524, 15.115], ["Ru", 3.99, 3.91, 15.047], ["Ru", 2.644, 6.21, 15.067], ["Ru", 1.339, 8.469, 15.121], ["Ru", 5.307, 10.806, 15.07], ["Ru", 3.943, 13.058, 15.136], ["Ru", 2.685, 1.52, 15.087], ["Ru", 1.354, 3.808, 14.937], ["Ru", 0.018, 6.179, 14.998], ["Ru", 3.968, 8.494, 15.245], ["Ru", 2.652, 10.805, 15.091], ["Ru", -0.001, 13.871, 12.952], ["Ru", 3.994, 2.306, 12.951], ["Ru", 2.674, 4.639, 12.901], ["Ru", 1.336, 6.961, 12.914], ["Ru", 5.311, 9.26, 12.967], ["Ru", 3.988, 11.572, 12.929], ["Ru", 2.671, 13.873, 12.943], ["Ru", 1.333, 2.273, 12.909], ["Ru", 0.001, 4.626, 12.899], ["Ru", 3.986, 6.963, 12.915], ["Ru", 2.665, 9.255, 12.984], ["Ru", 1.331, 11.569, 12.931], ["Ru", 1.333, 13.114, 10.8], ["Ru", -0.002, 1.533, 10.796], ["Ru", 3.993, 3.849, 10.779], ["Ru", 2.663, 6.178, 10.788], ["Ru", 1.332, 8.496, 10.798], ["Ru", 0.003, 10.795, 10.802], ["Ru", 3.991, 13.113, 10.798], ["Ru", 2.668, 1.53, 10.79], ["Ru", 1.337, 3.849, 10.786], ["Ru", 0.004, 6.177, 10.786], ["Ru", 3.991, 8.495, 10.814], ["Ru", 2.664, 10.794, 10.806], ["Hf", 2.68, -0.009, 17.611], ["Hf", 2.579, 7.688, 17.723], ["Hf", 4.044, 2.858, 17.432], ["Hf", 3.978, 10.765, 17.579], ["Si", 1.347, 2.29, 16.965], ["Si", 5.299, 7.708, 17.142], ["Si", 3.979, 5.538, 17.046], ["Si", 1.311, 10.146, 17.0], ["Hf", 1.326, 2.752, 19.606], ["Hf", 1.284, 9.737, 19.632], ["Hf", 5.283, 13.17, 19.618], ["Hf", 5.261, 6.297, 19.532], ["Si", 3.881, 1.65, 19.652], ["Si", 3.956, 8.871, 19.59], ["Si", 2.66, 12.161, 19.577], ["Si", 2.64, 5.286, 19.455], ["Hf", 2.606, 0.268, 21.497], ["Hf", 2.608, 7.276, 21.425], ["Hf", 3.931, 3.775, 21.416], ["Hf", 3.948, 10.753, 21.501], ["Si", 0.044, 1.233, 21.461], ["Si", 0.011, 8.196, 21.448], ["Si", 1.216, 4.743, 21.424], ["Si", 1.223, 11.662, 21.464], ["Si", 0.02, 13.712, 16.983], ["Hf", 1.248, 4.952, 17.194]]}, "run_times": ["r²SCAN relaxation of a bulk crystal, in our DFT code (2 atoms): 7 s on 8 vCPUs (AMD EPYC).", "r²SCAN relaxation of a bulk crystal, in our DFT code (8 atoms): 15 s on 16 vCPUs (AMD EPYC).", "r²SCAN relaxation of the bulk crystals on their common plane lattice, in our DFT code (8 atoms): 58 s on 16 vCPUs (Intel Xeon).", "search for the stack's forms with the learned potentials PET-MAD-XS and PET-MAD, 2 runs (100 atoms): 474 to 803 s each on 16 vCPUs (AMD EPYC, Intel Xeon).", "r²SCAN relaxation of the stack, in our DFT code, 8 runs (98 to 102 atoms): 379 to 3,642 s each on 16 vCPUs (AMD EPYC, Intel Xeon).", "r²SCAN single point of a strained bulk crystal, in our DFT code, 2 runs (2 to 8 atoms): 25 to 67 s each on 16 vCPUs (AMD EPYC, Intel Xeon).", "r²SCAN single point, in our DFT code, 4 runs (40 to 102 atoms): 639 to 4,573 s each on 16 vCPUs (AMD EPYC, AMD EPYC 9755, Intel Xeon).", "r²SCAN relaxation of one of the parted halves, in our DFT code, 2 runs (40 to 60 atoms): 86 to 474 s each on 16 vCPUs (AMD EPYC, Intel Xeon).", "PBEsol relaxation of a bulk crystal, in our DFT code (2 atoms): 10 s on 8 vCPUs (AMD EPYC).", "PBEsol relaxation of a bulk crystal, in our DFT code (8 atoms): 26 s on 16 vCPUs (Intel Xeon 6975P-C).", "PBEsol single point, in our DFT code, 3 runs (40 to 102 atoms): 145 to 1,381 s each on 16 vCPUs (AMD EPYC, Intel Xeon 6975P-C).", "RPBE relaxation of a bulk crystal, in our DFT code (2 atoms): 7 s on 8 vCPUs (AMD EPYC).", "RPBE relaxation of a bulk crystal, in our DFT code (8 atoms): 27 s on 16 vCPUs (Intel Xeon 6975P-C).", "RPBE single point, in our DFT code, 3 runs (40 to 102 atoms): 442 to 1,896 s each on 16 vCPUs (AMD EPYC 9755, Intel Xeon).", "PBEsol single point of a strained bulk crystal, in our DFT code (8 atoms): 68 s on 16 vCPUs (Intel Xeon).", "RPBE single point of a strained bulk crystal, in our DFT code (8 atoms): 66 s on 16 vCPUs (Intel Xeon).", "r²SCAN transmission in our DFT code, 4 runs (208 to 210 atoms): 165 to 1,425 s each on one H100.", "PBEsol transmission in our DFT code, 2 runs (210 atoms): 128 to 1,100 s each on one H100.", "LAK transmission in our DFT code, 2 runs (210 atoms): 209 to 1,828 s each on one H100.", "transmission in our DFT code, with no result as it ran out of memory: 245 s on one H100.", "PBEsol+SOC transmission in our DFT code, in which at least one calculation stopped for want of memory, 2 runs: 4 to 6 s each on 32 vCPUs (AMD EPYC).", "PBEsol+SOC transmission in our DFT code (210 atoms): 1,039 s on one H100.", "transmission in our DFT code, with no result as it passed its time limit: 7,204 s on one H100."]}